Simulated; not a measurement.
{"formula": "AlSnSbO6", "space_group": "P-31c", "property": "large polarons", "method": {"name": "r²SCAN, by Fröhlich's model and Feynman's solution of it, from the band masses, the Born charges and the vibrations at Γ", "program": "dft", "known_error": "In our tests on six simple semiconductors and halides, the electrons' coupling lay within 20% of the value that follows from measurements in five (listed by Devreese, arXiv:cond-mat/0004497) and was half of it in CuCl (whose measured phonon we took from memory), and holes, edges of d or f bands and compounds of Pb, Bi or Po weren't tested."}, "notes": ["Spin–orbit coupling is left out. Where an edge is made of the levels of Sn or Sb, other than s levels, it can change that carrier's mass severalfold, and the other values change with the mass.", "Masses are in electron masses, at the polar phonons' energy from each band edge, and α is the Fröhlich coupling. The model leaves out short-range forces, which can trap a carrier whatever its α.", "Here k is in the reciprocal vectors of the cell that is given.", "The remaining notes are on the crystal's structure and ground state.", "The gap in r²SCAN is typically 20 to 30% too narrow, by our tests."], "structure": {"cell": {"a": 4.997, "c": 8.867}, "sites": [["Al", "2c", "1/3", "2/3", 0.25], ["Sn", "2b", 0, 0, 0], ["Sb", "2d", "2/3", "1/3", 0.25], ["O", "12i", 0.0113, 0.3521, 0.1323]], "relaxed_in": "r²SCAN", "starting_structure": "a calculated one from the Alexandria database"}, "values": {"electron_frohlich_coupling": 1.17, "electron_polaron_binding_meV": 92, "electron_polaron_mass_m_e": 0.34, "hole_frohlich_coupling": null, "hole_polaron_binding_meV": null, "hole_polaron_mass_m_e": null, "mean_longitudinal_polar_phonon_meV": 78}, "ground_state": {"method": "r²SCAN", "program": "dft", "energy_above_hull_meV_per_atom": 42, "magnetic_order": "none"}, "notes_on_the_results": {"notes": ["ε∞ is 3.92 and ε₀ is 11.2, and 1/ε∞ − 1/ε₀, as a mean over directions, is 0.166. The longitudinal polar modes that screen most lie between 33 and 97 meV.", "Electrons, at Γ: the conductivity mass is 0.27, and α uses ⟨√m⟩² = 0.27. Summed over the polar modes, α is 1.17, and with a mean phonon of 78 meV the length √(ħ/2mω) is 13.4 Å. The polaron is bound by 92.2 meV, and its mass is 0.34.", "Holes, at a point near k = (0.2, 0, 0): the conductivity mass is 5.3, and α uses ⟨√m⟩² = 7.5. Summed over the polar modes, α is 6.00, and with a mean phonon of 79 meV the length √(ħ/2mω) is 2.5 Å. The polaron is bound by 531 meV, and its mass is 440. With the band's anisotropy, the coupling is taken to add to the polaron's mass as α = 9.47 would in a round band. By direction and band, the masses run from about 2.2 to 25 or more, so one mass stands for them only roughly. The polaron's binding and mass are unsure, since so strongly coupled a carrier may well trap itself and hop, which a large polaron's model doesn't describe. None of these numbers for the holes counts as a value, since in r²SCAN another valley at M, or a flat stretch of the band, lies within 0.05 eV of their edge, and the model leaves that out."]}, "run_times": {"this_property": ["r²SCAN DFPT Γ-point phonons, permittivity and Born charges with their ground state (18 atoms, 75 k-points, further k-points of its own for the field's response): 55 s on 16 vCPUs (Intel Xeon).", "r²SCAN single point with band energies, 5 runs (18 atoms, 75 k-points): from 8 s (bands at 1 k-point) to 18 s (bands at 56 k-points) on 4 vCPUs (Intel Xeon), summing to 53 s.", "r²SCAN single point with band energies (18 atoms, 75 k-points, bands at 204 k-points): 21 s on 16 vCPUs (Intel Xeon).", "Together these used 24 vCPU-minutes."]}}